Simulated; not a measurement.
{"formula": "ScCo2Zn10", "space_group": "Cmcm", "property": "Bader charges", "method": {"name": "r²SCAN, with Bader's analysis of the density", "program": "our DFT code", "known_error": "In our tests on over 100 crystals, our DFT code's and VASP's mean charges of an element differed by 0.01 e in the median, and by about 0.3 e at most, in perchlorates, where our DFT code's match a calculation with all the electrons."}, "notes": ["Sites are numbered by element in the order of the structure's list, and are given only where an element's atoms differ by 0.05 e or more.", "A Bader charge is not an oxidation state: in a salt it's usually smaller, and in an alloy it also counts how the atoms share the space.", "Our own script averages the atoms' charges, and gives any maximum of the density on a bond between two like atoms of a non-metal or metalloid to those atoms.", "Electrons between the atoms, as in an electride, count as an atom's unless the density has a maximum there.", "The remaining notes are on the crystal's structure and ground state.", "r²SCAN puts the magnetic metals Cr, Fe and Co too low in energy beside many of their compounds, so one that has been made can seem unstable, most of all where that element is among its competing phases.", "r²SCAN can give a metal moments that are too large, or that the real one lacks, and can choose the wrong order."], "structure": {"cell": {"a": 8.516, "b": 10.147, "c": 8.481}, "sites": [["Sc", "4c", 0, 0.1377, 0.25], ["Co", "8d", 0.25, 0.25, 0], ["Zn", "8e", 0.2291, 0, 0], ["Zn", "8f", 0, 0.1425, 0.5956], ["Zn", "8f", 0, 0.3725, 0.0379], ["Zn", "8g", 0.1566, 0.6297, 0.25], ["Zn", "8g", 0.2285, 0.3694, 0.25]], "relaxed_in": "r²SCAN", "starting_structure": "a calculated one from the Alexandria database"}, "values": {"mean_charges_e": {"Sc": 1.57, "Co": -0.37, "Zn": -0.08}, "charges_of_unlike_sites_e": {"Zn1": -0.12, "Zn2": -0.14, "Zn3": -0.04, "Zn4": -0.05, "Zn5": -0.07}, "mean_basin_volumes_Å3": {"Sc": 12.0, "Co": 13.4, "Zn": 14.4}}, "ground_state": {"method": "r²SCAN", "program": "our DFT code", "energy_above_hull_meV_per_atom": 33, "magnetic_order": "antiferromagnetic"}, "run_times": {"this_property": ["Our DFT code, r²SCAN single point with Bader charges (52 atoms, 128 k-points, spin-polarised): 29 min on 16 vCPUs (Intel Xeon)."]}}